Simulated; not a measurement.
{"formula": "K3Cr(OH)6", "space_group": "R-3c", "property": "altermagnetism and spin splitting", "method": {"name": "r²SCAN+U (U = 1 eV on Cr)", "program": "dft", "known_error": "Its classing of a given order agreed with a second analysis for all 137 antiferromagnets in our tests, and r²SCAN overstated the largest splitting by 40% in the one metal that we set against photoemission (Yang et al., arXiv:2405.12575)."}, "notes": ["These values belong to the calculated collinear order, which may well not be the real one, and another order would have others.", "The splittings leave out spin–orbit coupling, and are between each band and the same band of the other spin at its k-point. Bands are paired in order of energy, which understates a splitting where they cross.", "A mean splitting is over a k-mesh with points where symmetry allows no splitting, which in our tests made it typically 5% too low, and can hide most of a small one.", "The remaining notes are on the crystal's structure and ground state.", "In our tests on oxides, the gap in r²SCAN with a U missed measured ones by 0.5 eV on average, and was about as often too wide as too narrow.", "r²SCAN+U can choose the wrong magnetic order, or give one to a crystal that really has none."], "caution": "Some of these results are doubtful; see the notes after them.", "values": {"is_altermagnet": true, "largest_spin_moment_within_a_sphere_μB": 2.49, "wave_type": "g", "mean_splitting_in_the_top_1_eV_of_filled_states_eV": 0.0, "mean_splitting_in_the_bottom_1_eV_of_empty_states_eV": 0.011, "largest_splitting_in_those_filled_states_eV": 0.003, "is_clearly_below_other_sorts_of_order": false, "best_other_order_less_best_altermagnet_meV_per_magnetic_atom": 0.0}, "structure": {"cell": {"a": 10.644, "c": 11.082}, "sites": [["K", "18e", 0.3777, 0, 0.25], ["Cr", "6b", 0, 0, 0], ["O", "36f", 0.0127, 0.1595, 0.3934], ["H", "36f", 0.0605, 0.1547, 0.3214]], "relaxed_in": "r²SCAN+U (U = 1 eV on Cr)", "starting_structure": "a calculated one from the Materials Project"}, "ground_state": {"method": "r²SCAN+U", "program": "dft", "energy_above_hull_meV_per_atom": 0, "magnetic_order": "antiferromagnetic"}, "notes_on_the_results": {"notes": ["In the calculated order, spins are opposed in all of the Cr–Cr pairs at 5.54 Å and in all at 6.42 Å. The real crystal's pattern can be another.", "It is an altermagnet, of g-wave type. No translation or inversion takes one spin's atoms to the other's, but a twofold rotation does. So the two spins' bands are split, with a sign that changes across four surfaces through Γ. Of the orders that were searched, the best that isn't an altermagnet lies within 0.5 meV per Cr of it, which is too close to rank. That compares the best order of each sort on the structure and k-points of the search's rougher runs, and so leaves out what each gains by relaxing. An order that alternates from cell to cell is no altermagnet. For each of the 3 distinct ways to double the cell, the one that is most like this order was also run, with no atom moved from this order's own relaxed structure. The lowest of those, which alternates across the (110) planes, lies within 0.5 meV per Cr of it, which is too close to rank. The energy that is given for the best other order counts the lowest of the doubled cells too."]}, "run_times": {"this_property": ["r²SCAN+U single point, 4 runs (spin-polarised): from 10 s (32 atoms, 4×4×4 k-mesh) to 53 s (64 atoms, 32 k-points) on 16 vCPUs (AMD EPYC), summing to 1.9 min."]}}